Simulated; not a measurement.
{"pair": "Cl–Cu", "atomic_numbers": [17, 29], "series": ["Short-range repulsion between Cl and another atom", "Short-range repulsion between Cu and another atom"], "about": "The energy of two neutral atoms as they're pushed together, over that of the separate atoms in the same method. It sets how an ion scatters and slows in plasma etching, sputtering and implantation. Each value is that of the lowest electronic state found with the nuclei at rest. A real collision can be too fast to stay in that state, and can eject electrons, and in a solid the neighbours change the last few eV.", "method": "All-electron calculations in PySCF, spin-unrestricted, with scalar relativity (spin-free X2C), Gaussian nuclei, density fitting and no spin–orbit coupling. The basis is Dyall's uncontracted all-electron triple-zeta one, to which we added even-tempered diffuse functions, and d and f functions in its gaps. It has no counterpoise correction. Of the functionals, r²SCAN is the main one, and only ωB97M-V has a term for dispersion.", "search": "At each distance r²SCAN searched the spins and the numbers of filled σ, π, δ and φ orbitals, in the like double-zeta basis, with real orbitals and the symmetry C2v. It moved one electron at a time, tried the neighbouring distances' configurations and orbitals, and tried opposite spins on the two atoms. The other methods ranked up to twelve of its configurations within 2 eV of its lowest, in that basis. Its own lowest few and each of theirs were then run in the triple-zeta basis, where each method gives its lowest. They all start from r²SCAN's orbitals, so they can miss a state that it puts higher or lacks, as where Hartree–Fock would part the two spins further, or slide into another of the same symmetry. No solution's stability was tested, so one may be a saddle point, and too high. For each free atom, up to eight within 2 eV were run in every method. A d-block atom was also run from every high-spin filling of its s and d orbitals, and of their hybrids. Under about 100 eV, Hartree–Fock then made a like search of its own for the pair, and gives the lower of its two results. MP2 and CCSD(T) weren't run on that search's states.", "correlated_methods": "CCSD(T) is unrestricted MP2 in the triple-zeta basis, plus the difference between CCSD(T) and MP2 in the double-zeta one, without its highest empty orbitals. For the pair it's the lowest over the configurations that are lowest in r²SCAN, ωB97M-V or MP2. A run with an amplitude over 0.6 has broken down, and isn't counted, for the pair or for an atom. CCSD(T) also needs the same Hartree–Fock determinant in both bases. So under 100 eV it isn't given where a jump in the difference between their MP2 correlation energies suggests otherwise, as at about 0.2% of points. MP2 and CCSD(T) correlate the outer 34 of the 46 electrons, and are given only at distances where a gap still lies between those and the rest. In MP2 tests of four heavy pairs that freeze shallow shells, that raised the repulsion by up to 4% at 20 to 110 eV, and by up to 16% at a few eV.", "formulas": "ZBL, Kr–C and Molière aren't calculations of this pair. They're the general screened Coulomb formulas that simulators of sputtering and implantation use, with the last two on Firsov's screening length, as in SDTrimSP's manual (Mutzke et al., report IPP 2019-02).", "numerical_checks": "A sample of 89 pairs was searched again, about twice as widely. Atoms with open d shells are the hardest to search, and there is one such atom in 39 of those pairs, and two in 14. Of the sample's 1845 distances, the second search was over 0.05 eV lower at 5 (at worst by 0.08 eV, for Mg–La at 2.2 Å, or 4% of its energy of 2.11 eV), and the first at 4 (at worst by 0.12 eV, for Br–Zr at 2 Å, or 7.1% of its energy of -1.67 eV). At 24 test geometries of 12 pairs, a much finer grid, exact integrals on the same density, and dropping fewer nearly dependent functions each moved r²SCAN's repulsion by at most 0.004 eV, and at most 0.7%.", "lab_check": "This sort of pair hasn't been checked against measurements, which we have only for pairs of noble gases. Pairs of noble gases missed our check against 26 curves of 14 pairs, which were fitted to the scattering of fast beams between 1954 and 1974, and mostly come from one review (Leonas, Sov. Phys. Usp. 15, 266 (1973)). At the middles of those curves, from 0.4 to 78 eV, r²SCAN's closest approach is off by a mean 5.4% (the mark was 5%, the signed mean is +3.7% and the worst 13%), CCSD(T)'s by 5.4% and the ZBL formula's by 9.7%. In its changes between pairs, of a mean 0.61 Å, r²SCAN is off by 21% (the mark was a third), with the right sign in 219 of the 222 over 0.1 Å.", "free_atoms_in_r²SCAN": {"Cl": {"spin": 1, "highest_filled_level_eV": -8.44}, "Cu": {"spin": 1, "highest_filled_level_eV": -4.91}}, "energies_eV": [{"distance_Å": 0.2, "r²SCAN": 9317.9, "LDA": 9300.6, "PBE0": 9314.3, "ωB97M-V": 9318.8, "Hartree–Fock": 9322.4, "MP2": 9322.1, "CCSD(T)": 9320.4, "ZBL": 9146.2, "Kr–C": 9245.7, "Molière": 8951.1}, {"distance_Å": 0.25, "r²SCAN": 5810.6, "LDA": 5796.6, "PBE0": 5807.6, "ωB97M-V": 5811.5, "Hartree–Fock": 5813.4, "MP2": 5813.6, "CCSD(T)": 5811.8, "ZBL": 5677.5, "Kr–C": 5810.5, "Molière": 5727.0}, {"distance_Å": 0.3, "r²SCAN": 3758.1, "LDA": 3746.3, "PBE0": 3756.4, "ωB97M-V": 3759.6, "Hartree–Fock": 3763.2, "MP2": 3761.6, "CCSD(T)": 3760.6, "ZBL": 3727.6, "Kr–C": 3862.9, "Molière": 3910.8}, {"distance_Å": 0.35, "r²SCAN": 2516.8, "LDA": 2507.3, "PBE0": 2515.3, "ωB97M-V": 2518.2, "Hartree–Fock": 2519.1, "MP2": 2519.4, "CCSD(T)": 2518.1, "ZBL": 2551.1, "Kr–C": 2672.1, "Molière": 2795.9}, {"distance_Å": 0.4, "r²SCAN": 1754.5, "LDA": 1746.6, "PBE0": 1753.3, "ωB97M-V": 1755.8, "Hartree–Fock": 1755.7, "MP2": 1756.9, "CCSD(T)": 1755.5, "ZBL": 1803.5, "Kr–C": 1904.6, "Molière": 2066.0}, {"distance_Å": 0.45, "r²SCAN": 1271.3, "LDA": 1264.7, "PBE0": 1270.4, "ωB97M-V": 1272.6, "Hartree–Fock": 1272.3, "MP2": 1273.7, "CCSD(T)": 1272.3, "ZBL": 1308.9, "Kr–C": 1390.2, "Molière": 1564.1}, {"distance_Å": 0.5, "r²SCAN": 947.3, "LDA": 941.3, "PBE0": 946.6, "ωB97M-V": 948.1, "Hartree–Fock": 949.2, "MP2": 949.2, "CCSD(T)": 948.0, "ZBL": 970.6, "Kr–C": 1034.9, "Molière": 1205.9}, {"distance_Å": 0.6, "r²SCAN": 521.0, "LDA": 516.6, "PBE0": 521.0, "ωB97M-V": 521.9, "Hartree–Fock": 523.7, "MP2": 522.1, "CCSD(T)": 521.7, "ZBL": 561.6, "Kr–C": 601.4, "Molière": 744.9}, {"distance_Å": 0.7, "r²SCAN": 284.0, "LDA": 281.0, "PBE0": 284.3, "ωB97M-V": 284.9, "Hartree–Fock": 285.9, "MP2": 284.7, "CCSD(T)": 284.4, "ZBL": 342.3, "Kr–C": 367.4, "Molière": 476.5}, {"distance_Å": 0.8, "r²SCAN": 161.7, "LDA": 159.4, "PBE0": 162.2, "ωB97M-V": 162.6, "Hartree–Fock": 163.8, "MP2": 162.2, "CCSD(T)": 162.0, "ZBL": 216.8, "Kr–C": 233.2, "Molière": 312.1}, {"distance_Å": 0.9, "r²SCAN": 96.46, "LDA": 94.44, "PBE0": 96.95, "ωB97M-V": 97.34, "Hartree–Fock": 99.01, "MP2": 96.7, "CCSD(T)": 96.77, "ZBL": 141.5, "Kr–C": 152.5, "Molière": 208.0}, {"distance_Å": 1.0, "r²SCAN": 59.33, "LDA": 57.52, "PBE0": 59.85, "ωB97M-V": 60.16, "Hartree–Fock": 62.32, "MP2": 59.44, "CCSD(T)": 59.74, "ZBL": 94.54, "Kr–C": 102.1, "Molière": 140.4}, {"distance_Å": 1.1, "r²SCAN": 36.59, "LDA": 34.96, "PBE0": 37.13, "ωB97M-V": 37.37, "Hartree–Fock": 39.91, "MP2": 36.63, "CCSD(T)": 37.11, "ZBL": 64.46, "Kr–C": 69.57, "Molière": 95.71}, {"distance_Å": 1.2, "r²SCAN": 21.87, "LDA": 20.4, "PBE0": 22.41, "ωB97M-V": 22.58, "Hartree–Fock": 25.34, "MP2": 21.85, "CCSD(T)": 22.46, "ZBL": 44.73, "Kr–C": 48.1, "Molière": 65.82}, {"distance_Å": 1.3, "r²SCAN": 12.15, "LDA": 10.84, "PBE0": 12.67, "ωB97M-V": 12.78, "Hartree–Fock": 15.56, "MP2": 12.06, "CCSD(T)": 12.74, "ZBL": 31.53, "Kr–C": 33.64, "Molière": 45.58}, {"distance_Å": 1.4, "r²SCAN": 5.77, "LDA": 4.606, "PBE0": 6.252, "ωB97M-V": 6.297, "Hartree–Fock": 8.996, "MP2": 5.622, "CCSD(T)": 6.31, "ZBL": 22.54, "Kr–C": 23.74, "Molière": 31.75}, {"distance_Å": 1.5, "r²SCAN": 1.664, "LDA": 0.63, "PBE0": 2.097, "ωB97M-V": 2.086, "Hartree–Fock": 4.629, "MP2": 1.478, "CCSD(T)": 2.139, "ZBL": 16.33, "Kr–C": 16.88, "Molière": 22.23}, {"distance_Å": 1.6, "r²SCAN": -0.904, "LDA": -1.825, "PBE0": -0.525, "ωB97M-V": -0.587, "Hartree–Fock": 1.773, "MP2": -1.099, "CCSD(T)": -0.499, "ZBL": 11.98, "Kr–C": 12.08, "Molière": 15.64}, {"distance_Å": 1.8, "r²SCAN": -3.311, "LDA": -4.05, "PBE0": -3.033, "ωB97M-V": -3.175, "Hartree–Fock": -1.19, "MP2": -3.46, "CCSD(T)": -3.021, "ZBL": 6.655, "Kr–C": 6.27, "Molière": 7.823}], "closest_approach": {"about": "The turning point of a head-on collision with that energy in the centre-of-mass frame, by interpolating each method's energies.", "values": [{"energy_eV": 1, "distance_Å": {"r²SCAN": 1.521, "LDA": 1.488, "PBE0": 1.536, "ωB97M-V": 1.535, "Hartree–Fock": 1.636, "MP2": 1.515, "CCSD(T)": 1.537, "ZBL": 2.543, "Kr–C": 2.382, "Molière": 2.414}, "formulas'_errors_in_%_of_r²SCAN's_distance": {"ZBL": 67.1, "Kr–C": 56.6, "Molière": 58.6}, "of_the_methods_but_Hartree–Fock": {"spread_in_%_of_r²SCAN's_distance": 3.2, "against_ZBL": "all stop the atoms closer together"}}, {"energy_eV": 3, "distance_Å": {"r²SCAN": 1.462, "LDA": 1.435, "PBE0": 1.474, "ωB97M-V": 1.474, "Hartree–Fock": 1.552, "MP2": 1.458, "CCSD(T)": 1.475, "ZBL": 2.094, "Kr–C": 2.031, "Molière": 2.083}, "formulas'_errors_in_%_of_r²SCAN's_distance": {"ZBL": 43.2, "Kr–C": 38.9, "Molière": 42.4}, "of_the_methods_but_Hartree–Fock": {"spread_in_%_of_r²SCAN's_distance": 2.8, "against_ZBL": "all stop the atoms closer together"}}, {"energy_eV": 10, "distance_Å": {"r²SCAN": 1.329, "LDA": 1.311, "PBE0": 1.337, "ωB97M-V": 1.338, "Hartree–Fock": 1.382, "MP2": 1.328, "CCSD(T)": 1.338, "ZBL": 1.66, "Kr–C": 1.657, "Molière": 1.729}, "formulas'_errors_in_%_of_r²SCAN's_distance": {"ZBL": 24.9, "Kr–C": 24.7, "Molière": 30.1}, "of_the_methods_but_Hartree–Fock": {"spread_in_%_of_r²SCAN's_distance": 2.0, "against_ZBL": "all stop the atoms closer together"}}, {"energy_eV": 30, "distance_Å": {"r²SCAN": 1.14, "LDA": 1.129, "PBE0": 1.143, "ωB97M-V": 1.145, "Hartree–Fock": 1.163, "MP2": 1.14, "CCSD(T)": 1.143, "ZBL": 1.315, "Kr–C": 1.333, "Molière": 1.416}, "formulas'_errors_in_%_of_r²SCAN's_distance": {"ZBL": 15.3, "Kr–C": 16.9, "Molière": 24.2}, "of_the_methods_but_Hartree–Fock": {"spread_in_%_of_r²SCAN's_distance": 1.3, "against_ZBL": "all stop the atoms closer together"}}, {"energy_eV": 100, "distance_Å": {"r²SCAN": 0.893, "LDA": 0.889, "PBE0": 0.894, "ωB97M-V": 0.895, "Hartree–Fock": 0.898, "MP2": 0.893, "CCSD(T)": 0.893, "ZBL": 0.986, "Kr–C": 1.005, "Molière": 1.088}, "formulas'_errors_in_%_of_r²SCAN's_distance": {"ZBL": 10.4, "Kr–C": 12.6, "Molière": 21.9}, "of_the_methods_but_Hartree–Fock": {"spread_in_%_of_r²SCAN's_distance": 0.7, "against_ZBL": "all stop the atoms closer together"}}, {"energy_eV": 300, "distance_Å": {"r²SCAN": 0.691, "LDA": 0.689, "PBE0": 0.691, "ωB97M-V": 0.691, "Hartree–Fock": 0.692, "MP2": 0.691, "CCSD(T)": 0.691, "ZBL": 0.728, "Kr–C": 0.744, "Molière": 0.81}, "formulas'_errors_in_%_of_r²SCAN's_distance": {"ZBL": 5.4, "Kr–C": 7.7, "Molière": 17.2}, "of_the_methods_but_Hartree–Fock": {"spread_in_%_of_r²SCAN's_distance": 0.3, "against_ZBL": "all stop the atoms closer together"}}, {"energy_eV": 1000, "distance_Å": {"r²SCAN": 0.4908, "LDA": 0.4898, "PBE0": 0.4907, "ωB97M-V": 0.491, "Hartree–Fock": 0.4912, "MP2": 0.4912, "CCSD(T)": 0.491, "ZBL": 0.4949, "Kr–C": 0.506, "Molière": 0.538}, "formulas'_errors_in_%_of_r²SCAN's_distance": {"ZBL": 0.8, "Kr–C": 3.1, "Molière": 9.6}, "of_the_methods_but_Hartree–Fock": {"spread_in_%_of_r²SCAN's_distance": 0.3, "against_ZBL": "all stop the atoms closer together"}}, {"energy_eV": 3000, "distance_Å": {"r²SCAN": 0.3275, "LDA": 0.3271, "PBE0": 0.3274, "ωB97M-V": 0.3276, "Hartree–Fock": 0.3276, "MP2": 0.3276, "CCSD(T)": 0.3276, "ZBL": 0.328, "Kr–C": 0.3338, "Molière": 0.339}, "formulas'_errors_in_%_of_r²SCAN's_distance": {"ZBL": 0.2, "Kr–C": 1.9, "Molière": 3.5}, "of_the_methods_but_Hartree–Fock": {"spread_in_%_of_r²SCAN's_distance": 0.2, "against_ZBL": "all stop the atoms closer together"}}]}, "momentum_transfer_cross_section": {"about": "The classical scattering integral of 1 − cos θ over the impact area, at that energy in the centre-of-mass frame, by our own quadrature. A calculated curve counts only where it's positive, so the pair's attraction is left out. The nuclear stopping is the energy that the moving atom loses to one at rest, integrated over the impact area, and so is that area times half its loss in a head-on collision. It's for the elements' mean masses, and leaves out electronic stopping.", "values": [{"energy_eV": 100, "area_Å²": {"r²SCAN": 2.97, "LDA": 2.94, "PBE0": 2.98, "ωB97M-V": 2.99, "Hartree–Fock": 3.02, "MP2": 2.97, "CCSD(T)": 2.98, "ZBL": 3.65, "Kr–C": 3.8, "Molière": 4.4}, "formulas'_errors_in_%_of_r²SCAN's_area": {"ZBL": 23.0, "Kr–C": 28.0, "Molière": 48.2}, "nuclear_stopping": {"Cl on Cu": {"energy_in_the_laboratory_eV": 156, "eV_Å²": {"r²SCAN": 213.0, "ZBL": 262.0}}, "Cu on Cl": {"energy_in_the_laboratory_eV": 279, "eV_Å²": {"r²SCAN": 381.0, "ZBL": 469.0}}}}, {"energy_eV": 300, "area_Å²": {"r²SCAN": 1.8, "LDA": 1.79, "PBE0": 1.8, "ωB97M-V": 1.8, "Hartree–Fock": 1.8, "MP2": 1.8, "CCSD(T)": 1.8, "ZBL": 2.06, "Kr–C": 2.16, "Molière": 2.56}, "formulas'_errors_in_%_of_r²SCAN's_area": {"ZBL": 15.0, "Kr–C": 20.0, "Molière": 42.3}, "nuclear_stopping": {"Cl on Cu": {"energy_in_the_laboratory_eV": 467, "eV_Å²": {"r²SCAN": 386.0, "ZBL": 444.0}}, "Cu on Cl": {"energy_in_the_laboratory_eV": 838, "eV_Å²": {"r²SCAN": 692.0, "ZBL": 795.0}}}}, {"energy_eV": 1000, "area_Å²": {"r²SCAN": 0.963, "LDA": 0.959, "PBE0": 0.962, "ωB97M-V": 0.963, "Hartree–Fock": 0.963, "MP2": 0.964, "CCSD(T)": 0.963, "ZBL": 1.0, "Kr–C": 1.05, "Molière": 1.22}, "formulas'_errors_in_%_of_r²SCAN's_area": {"ZBL": 3.9, "Kr–C": 8.6, "Molière": 26.4}, "nuclear_stopping": {"Cl on Cu": {"energy_in_the_laboratory_eV": 1558, "eV_Å²": {"r²SCAN": 689.0, "ZBL": 716.0}}, "Cu on Cl": {"energy_in_the_laboratory_eV": 2793, "eV_Å²": {"r²SCAN": 1240.0, "ZBL": 1280.0}}}}, {"energy_eV": 3000, "area_Å²": {"r²SCAN": 0.459, "LDA": 0.458, "PBE0": 0.459, "ωB97M-V": 0.459, "Hartree–Fock": 0.459, "MP2": 0.459, "CCSD(T)": 0.459, "ZBL": 0.464, "Kr–C": 0.484, "Molière": 0.524}, "formulas'_errors_in_%_of_r²SCAN's_area": {"ZBL": 1.2, "Kr–C": 5.4, "Molière": 14.2}, "nuclear_stopping": {"Cl on Cu": {"energy_in_the_laboratory_eV": 4674, "eV_Å²": {"r²SCAN": 986.0, "ZBL": 998.0}}, "Cu on Cl": {"energy_in_the_laboratory_eV": 8378, "eV_Å²": {"r²SCAN": 1770.0, "ZBL": 1790.0}}}}]}, "electronic_states": {"about": "In r²SCAN. The screening is the energy as a share of the bare nuclei's repulsion. The spin is the excess of electrons with one spin over those with the other, or 2S. Where S² is well over S(S + 1), the determinant mixes several spin states, and its spin needn't be the true ground state's. Other methods' spins are given where their lowest configuration's differs. A dipole is positive if the second atom's end is. The next configuration's energy is over the lowest's, and is given only where one that was run lies within 1 eV. It has to differ in its numbers of σ, π, δ or φ electrons, or of doubly filled orbitals.", "values": [{"distance_Å": 0.2, "screening": 0.263, "electrons": "21 σ, 20 π, 5 δ", "spin": 2, "S²": 2.01, "highest_filled_level_eV": -4.04, "dipole_D": 0.7, "starts_tried": 16}, {"distance_Å": 0.25, "screening": 0.205, "electrons": "21 σ, 21 π, 4 δ", "spin": 2, "S²": 2.0, "highest_filled_level_eV": -4.07, "dipole_D": 0.38, "next_configuration_eV": 0.24, "starts_tried": 18}, {"distance_Å": 0.3, "screening": 0.159, "electrons": "20 σ, 22 π, 4 δ", "spin": 2, "S²": 2.01, "highest_filled_level_eV": -3.8, "dipole_D": -3.99, "starts_tried": 11}, {"distance_Å": 0.35, "screening": 0.124, "electrons": "20 σ, 22 π, 4 δ", "spin": 2, "S²": 2.01, "highest_filled_level_eV": -3.33, "dipole_D": -4.08, "starts_tried": 12}, {"distance_Å": 0.4, "screening": 0.0989, "electrons": "20 σ, 22 π, 4 δ", "spin": 2, "S²": 2.01, "highest_filled_level_eV": -3.1, "dipole_D": -4.1, "starts_tried": 14}, {"distance_Å": 0.45, "screening": 0.0806, "electrons": "20 σ, 22 π, 4 δ", "spin": 2, "S²": 2.01, "highest_filled_level_eV": -2.92, "dipole_D": -3.98, "next_configuration_eV": 0.27, "starts_tried": 16}, {"distance_Å": 0.5, "screening": 0.0667, "electrons": "22 σ, 20 π, 4 δ", "spin": 0, "S²": 0.0, "highest_filled_level_eV": -3.05, "dipole_D": -1.28, "next_configuration_eV": 0.82, "starts_tried": 9}, {"distance_Å": 0.6, "screening": 0.044, "electrons": "22 σ, 20 π, 4 δ", "spin": 0, "S²": 0.0, "highest_filled_level_eV": -5.69, "dipole_D": -1.74, "starts_tried": 6}, {"distance_Å": 0.7, "screening": 0.028, "electrons": "22 σ, 20 π, 4 δ", "spin": 0, "S²": 0.0, "highest_filled_level_eV": -6.03, "dipole_D": -1.07, "starts_tried": 5}, {"distance_Å": 0.8, "screening": 0.0182, "electrons": "22 σ, 20 π, 4 δ", "spin": 0, "S²": 0.0, "highest_filled_level_eV": -6.44, "dipole_D": 0.01, "starts_tried": 5}, {"distance_Å": 0.9, "screening": 0.0122, "electrons": "22 σ, 20 π, 4 δ", "spin": 0, "S²": 0.0, "highest_filled_level_eV": -6.83, "dipole_D": 0.93, "starts_tried": 5}, {"distance_Å": 1.0, "screening": 0.00836, "electrons": "22 σ, 20 π, 4 δ", "spin": 0, "S²": 0.0, "highest_filled_level_eV": -7.12, "dipole_D": 1.63, "starts_tried": 5}, {"distance_Å": 1.1, "screening": 0.00567, "electrons": "22 σ, 20 π, 4 δ", "spin": 0, "S²": 0.0, "highest_filled_level_eV": -7.2, "dipole_D": 2.14, "starts_tried": 5}, {"distance_Å": 1.2, "screening": 0.0037, "electrons": "22 σ, 20 π, 4 δ", "spin": 0, "S²": 0.0, "highest_filled_level_eV": -6.86, "dipole_D": 2.48, "starts_tried": 5}, {"distance_Å": 1.3, "screening": 0.00223, "electrons": "22 σ, 20 π, 4 δ", "spin": 0, "S²": 0.0, "highest_filled_level_eV": -6.61, "dipole_D": 2.73, "starts_tried": 5}, {"distance_Å": 1.4, "screening": 0.00114, "electrons": "22 σ, 20 π, 4 δ", "spin": 0, "S²": 0.0, "highest_filled_level_eV": -6.43, "dipole_D": 2.93, "starts_tried": 6}, {"distance_Å": 1.5, "screening": 0.000352, "electrons": "22 σ, 20 π, 4 δ", "spin": 0, "S²": 0.0, "highest_filled_level_eV": -6.31, "dipole_D": 3.12, "starts_tried": 7}, {"distance_Å": 1.6, "screening": -0.000204, "electrons": "22 σ, 20 π, 4 δ", "spin": 0, "S²": 0.0, "highest_filled_level_eV": -6.22, "dipole_D": 3.32, "starts_tried": 8}, {"distance_Å": 1.8, "screening": -0.000839, "electrons": "22 σ, 20 π, 4 δ", "spin": 0, "S²": 0.0, "highest_filled_level_eV": -6.14, "dipole_D": 3.79, "starts_tried": 12}]}, "convergence_with_the_basis": [{"distance_Å": 0.35, "r²SCAN_eV": {"double_zeta": 2547.3, "triple_zeta": 2516.8, "quadruple_zeta": 2514.6}, "triple_over_quadruple_in_%": 0.1}, {"distance_Å": 0.7, "r²SCAN_eV": {"double_zeta": 287.7, "triple_zeta": 284.0, "quadruple_zeta": 283.8}, "triple_over_quadruple_in_%": 0.1}, {"distance_Å": 1.1, "r²SCAN_eV": {"double_zeta": 37.58, "triple_zeta": 36.59, "quadruple_zeta": 36.45}, "triple_over_quadruple_in_%": 0.4}, {"distance_Å": 1.5, "r²SCAN_eV": {"double_zeta": 1.884, "triple_zeta": 1.664, "quadruple_zeta": 1.641}, "triple_over_quadruple_in_%": 1.4}], "against_VASP": {"about": "How close VASP's PAW files can come. These are other runs than those above: r²SCAN without spin and with Fermi smearing of 0.3 eV, for the pair and its atoms, so that both codes treat spin and occupations alike. The values are free energies. VASP had its PBE-made files, a cubic box of 11 Å and the stated cutoff. Its error is against PySCF with all electrons, and includes those of its frozen cores, its overlapping spheres, its cutoff and its box, and that of PySCF's basis. The box's reached 3.5% in tests with Cs, at 3 eV. VASP's error is given as a percentage only where the all-electron repulsion is over 3 eV. A null is a run that didn't converge or finish, as VASP's may not where its spheres overlap far.", "values": [{"distance_Å": 0.8, "all_electrons_eV": 162.0, "VASP_eV": {"Cl and Cu at 400 eV": 135.9, "Cl and Cu_pv at 400 eV": 127.7, "Cl_h and Cu_sv_GW at 900 eV": 129.9}, "error_in_%": {"Cl and Cu at 400 eV": -16.1, "Cl and Cu_pv at 400 eV": -21.2, "Cl_h and Cu_sv_GW at 900 eV": -19.8}}, {"distance_Å": 0.9, "all_electrons_eV": 96.7, "VASP_eV": {"Cl and Cu at 400 eV": 87.63, "Cl and Cu_pv at 400 eV": 77.5, "Cl_h and Cu_sv_GW at 900 eV": 81.03}, "error_in_%": {"Cl and Cu at 400 eV": -9.4, "Cl and Cu_pv at 400 eV": -19.9, "Cl_h and Cu_sv_GW at 900 eV": -16.2}}, {"distance_Å": 1.0, "all_electrons_eV": 59.57, "VASP_eV": {"Cl and Cu at 400 eV": 57.95, "Cl and Cu_pv at 400 eV": 50.0, "Cl_h and Cu_sv_GW at 900 eV": 53.11}, "error_in_%": {"Cl and Cu at 400 eV": -2.7, "Cl and Cu_pv at 400 eV": -16.1, "Cl_h and Cu_sv_GW at 900 eV": -10.9}}, {"distance_Å": 1.1, "all_electrons_eV": 36.83, "VASP_eV": {"Cl and Cu at 400 eV": 37.94, "Cl and Cu_pv at 400 eV": 33.04, "Cl_h and Cu_sv_GW at 900 eV": 34.8}, "error_in_%": {"Cl and Cu at 400 eV": 3.0, "Cl and Cu_pv at 400 eV": -10.3, "Cl_h and Cu_sv_GW at 900 eV": -5.5}}, {"distance_Å": 1.2, "all_electrons_eV": 22.11, "VASP_eV": {"Cl and Cu at 400 eV": 23.49, "Cl and Cu_pv at 400 eV": 21.13, "Cl_h and Cu_sv_GW at 900 eV": 21.66}, "error_in_%": {"Cl and Cu at 400 eV": 6.2, "Cl and Cu_pv at 400 eV": -4.4, "Cl_h and Cu_sv_GW at 900 eV": -2.0}}, {"distance_Å": 1.3, "all_electrons_eV": 12.39, "VASP_eV": {"Cl and Cu at 400 eV": 13.24, "Cl and Cu_pv at 400 eV": 12.4, "Cl_h and Cu_sv_GW at 900 eV": 12.29}, "error_in_%": {"Cl and Cu at 400 eV": 6.8, "Cl and Cu_pv at 400 eV": 0.1, "Cl_h and Cu_sv_GW at 900 eV": -0.8}}, {"distance_Å": 1.4, "all_electrons_eV": 6.007, "VASP_eV": {"Cl and Cu at 400 eV": 6.383, "Cl and Cu_pv at 400 eV": 6.123, "Cl_h and Cu_sv_GW at 900 eV": 5.929}, "error_in_%": {"Cl and Cu at 400 eV": 6.3, "Cl and Cu_pv at 400 eV": 1.9, "Cl_h and Cu_sv_GW at 900 eV": -1.3}}, {"distance_Å": 1.5, "all_electrons_eV": 1.899, "VASP_eV": {"Cl and Cu at 400 eV": 2.023, "Cl and Cu_pv at 400 eV": 1.939, "Cl_h and Cu_sv_GW at 900 eV": 1.823}}, {"distance_Å": 1.6, "all_electrons_eV": -0.671, "VASP_eV": {"Cl and Cu at 400 eV": -0.646, "Cl and Cu_pv at 400 eV": -0.692, "Cl_h and Cu_sv_GW at 900 eV": -0.733}}, {"distance_Å": 1.8, "all_electrons_eV": -3.087, "VASP_eV": {"Cl and Cu at 400 eV": -3.085, "Cl and Cu_pv at 400 eV": -3.102, "Cl_h and Cu_sv_GW at 900 eV": -3.124}}, {"distance_Å": 2.0, "all_electrons_eV": -3.67, "VASP_eV": {"Cl and Cu at 400 eV": -3.663, "Cl and Cu_pv at 400 eV": -3.671, "Cl_h and Cu_sv_GW at 900 eV": -3.693}}]}, "run_times": ["a free atom's levels in PySCF, in r²SCAN and then Hartree–Fock, to choose its frozen core, 2 runs (1 atoms): 2 to 3 s each on 16 vCPUs (AMD EPYC).", "all-electron runs of a free atom in PySCF: a search of its configurations in r²SCAN, and then LDA, PBE0, ωB97M-V, Hartree–Fock, MP2 and CCSD(T), 2 runs (1 atoms): 9 to 32 s each on 16 vCPUs (AMD EPYC, Intel Xeon).", "all-electron runs of the pair at each distance in PySCF: a search of its configurations in r²SCAN, and then LDA, PBE0, ωB97M-V, Hartree–Fock, MP2 and CCSD(T) (2 atoms): 1,370 s on 32 vCPUs (Intel Xeon).", "a search of the pair's configurations, in all-electron Hartree–Fock in PySCF (2 atoms): 193 s on 16 vCPUs (AMD EPYC).", "all-electron runs of a free atom in PySCF, from each high-spin filling of its s and d orbitals: r²SCAN, LDA, PBE0, ωB97M-V, Hartree–Fock, MP2 and CCSD(T) (1 atoms): 25 s on 16 vCPUs (Intel Xeon).", "all-electron r²SCAN single points without spin in PySCF, of the pair and its atoms (2 atoms): 46 s on 16 vCPUs (AMD EPYC)."]}